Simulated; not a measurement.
{"step": "MoO2(CH3)I* + H* → MoO2I* + CH4*", "face": "Mo(321)", "about": "Part of a network of reactions for the thermal atomic layer deposition of Mo on itself. The slab was cut from the crystal at rev-vdW-DF2's lattice (a = 3.149 Å), and is 8.2 Å thick, with its lowest 45% of atoms held. It has narrow (110) terraces, between close-packed steps. In rev-vdW-DF2's tests of this slab with Cl, CO and an adatom, a finer k-mesh than the energies' moved an energy of adsorption by up to 0.02 eV (0.9%), a wider cell (where the site was the same) by 0.010 eV (0.5%), and more held layers by 0.007 eV (0.4%), where the percentages are of those energies' mean size.", "method": "Plane-wave PAW DFT in our DFT code. rev-vdW-DF2 made the structures and vibrations, from starts that learned potentials proposed, and r²SCAN+rVV10, optB88-vdW and RPBE are single points on those structures. optB88-vdW is close kin to rev-vdW-DF2, so their agreement shows little, and RPBE has no dispersion, so it binds large fragments too weakly. A star marks what is adsorbed. Each fragment is alone in its cell on a clean face, where a film that grows is crowded and rough. Energies are electronic, with no zero-point energy unless they say so. The slab is Mo66, with its lowest 30 atoms held, in a cell of 1.11 nm² by 25 Å, with a dipole correction. Its k-mesh is 2×2 shifted for structures and 3×3 for energies, which are extrapolated from a Gaussian smearing of 0.2 eV. Each energy had a search for lower electronic states. rev-vdW-DF2's also tested for a magnet, and the other methods have spin only where it found one. Wavenumbers are with the slab held still, so by the reduced mass the stretch of a bond to one of its atoms is too low, by up to about half where that atom is much the lighter. Reactants and products are each at their lowest found, and apart, from runs that aren't among those timed here. Atoms count as bonded within 1.22 times the sum of their covalent radii plus 0.1 Å, and hollows of different stacking aren't told apart.", "search": "The learned potential PET-MAD began 18 scans and 40 guesses with the bonds half made, and refined the lowest, which it also tried at 24 other places. Another learned potential climbed from 32 copies of the lowest tops. DFT tried 3 of the lowest paths, and a lower one may exist. Moves between sites and conformers are taken to be faster than the step. One calculator jumped between all these structures, which is the likely cause of any warning on its trajectory's energy.", "known_errors": ["Against 15 barriers of small molecules on Ru, Rh, Ir and NiAl, derived from measurements (three are those of functionals that match molecular beams, one of them RPBE), the mean absolute error was 0.41 eV (46% of the mean size) in rev-vdW-DF2, 0.50 (55%) in r²SCAN+rVV10, 0.35 (39%) in optB88-vdW and 0.16 (18%) in RPBE. On average rev-vdW-DF2 put the 7 from the gas 0.56 eV (77%) too low, the 5 splittings on the surface 0.29 eV (31%) too low and the 3 recombinations 0.28 eV (22%) too high. In rev-vdW-DF2, 29 differences between them of over 0.2 eV (0.87 on average) were 58% off, and 86% had the right sign. So rev-vdW-DF2 missed our pass mark (0.2 eV and 25%, with differences under 50% off and 85% right in sign). RPBE met it. Trends between faces are barely tested. No measured case had a halogen, a precursor or a large ligand, or was on Mo or a silicide.", "In all 26 whole reactions that were checked against tabulated enthalpies (of metal halides, carbonyls and RuO₄), all four methods put the way from the gaseous precursor to the film too far uphill, by a mean 1.6 to 1.9 eV a molecule (47% to 57% of the mean size). Their spread doesn't show this error, and how it's shared among the steps is unknown.", "A random 162 steps were searched again on PET-MAD alone, about three times as hard and from another seed. In rev-vdW-DF2 its top was over 0.1 eV lower (about 14% of a typical barrier) in 24, and that much higher in 11. Only 10 of the lower ones were converged saddles that lead to the products, and those were at most 0.5 eV lower.", "As a test of the program alone, VASP made r²SCAN+rVV10 single points on the same structures for 1099 steps of smaller fragments without spin. Its barriers differed from our DFT code's by a mean 0.004 eV (0.6% of their mean size), and by at most 0.03."], "outcome": "On the lowest proposed path DFT couldn't converge this step's saddle, so the barrier is only an estimate, which may be too high or too low. The top is no stationary point: DFT relaxed it with its reacting coordinates held where PET-MAD's path was highest, and with springs on any other bond within the adsorbate that was about to part. ", "reaction_energy_eV": {"rev-vdW-DF2": 0.63, "r²SCAN+rVV10": 0.69, "optB88-vdW": 0.61, "RPBE": 0.44, "range": "0.25 eV, 42% of their mean size (0.08 eV without RPBE)", "signs": "agree"}, "in_rev-vdW-DF2": {"apart": {"MoO2(CH3)I*": "Mo to 6 Mo; C to 1 Mo; H to 1 Mo; I to 2 Mo; O to 2 Mo; O to 3 Mo", "H*": "H to 2 Mo", "MoO2I*": "Mo to 5 Mo; I to 3 Mo; O to 2 Mo; O to 3 Mo", "CH4*": "no bond to the slab"}, "at_the_top": {"bonds_to_the_slab_Å": {"Mo1–Mo(s)": [2.53, 2.67, 2.69, 2.92, 3.08, 3.14], "C2–Mo(s)": [2.5], "I6–Mo(s)": [2.87, 2.91, 2.95], "O7–Mo(s)": [1.98, 2.11], "O8–Mo(s)": [2.05, 2.18, 2.22], "H9–Mo(s)": [1.89]}, "own_bonds_Å": {"Mo1–C2": 2.5, "Mo1–H3": 1.94, "C2–H3": 1.16, "C2–H4": 1.1, "C2–H5": 1.1, "Mo1–I6": 3.27, "Mo1–O7": 2.11, "Mo1–O8": 2.17, "C2–H9": 1.35}, "bader_charge_e": -2.14, "bader_charges_e": {"Mo1": 0.78, "C2": -0.32, "H3": -0.06, "H4": 0.06, "H5": 0.04, "I6": -0.42, "O7": -1.06, "O8": -1.11, "H9": -0.05}, "work_function_eV": {"clean": 4.45, "with_it": 4.23}, "d_band_centre_of_the_bonded_atoms_when_clean_eV": -0.18, "largest_move_of_a_slab_atom_Å": 0.19, "wavenumbers_cm-1": "854i 48 53 108 113 143 158 165 207 249 263 272 313 323 364 471 516 525 714 1027 1200 1284 1483 1587 2241 2923 2988", "structure_Å": "Mo1 0.00 0.00 0.81; C2 -0.82 2.18 1.71; H3 -0.36 1.25 2.25; H4 -1.78 2.25 2.25; H5 -0.17 3.00 2.06; I6 2.79 1.21 2.02; O7 -1.74 -0.92 1.57; O8 0.77 -2.03 0.71; H9 -1.49 2.54 0.60; Mo(s) 1.08 -1.54 -1.43; Mo(s) -1.03 0.34 -1.47; Mo(s) -0.05 2.74 -0.61; Mo(s) 2.00 0.92 -0.72; Mo(s) -1.16 -2.28 0.06; Mo(s) -3.05 -0.41 0.18; Mo(s) 2.93 3.36 0.06; Mo(s) 4.96 1.37 0.02; Mo(s) 1.02 -4.09 0.03"}}, "run_times": ["a search for a fragment's poses with the learned potential PET-MAD (74 atoms): 530 s on 16 vCPUs (AMD EPYC).", "a search for a step's saddles with the learned potential PET-MAD (75 atoms): 1,499 s on 16 vCPUs (AMD EPYC).", "rev-vdW-DF2 search for a saddle and its ends in our DFT code, with the learned potential PET-MAD choosing the steps, 2 runs (75 atoms): 1,069 to 4,132 s each on 16 vCPUs (Intel Xeon).", "rev-vdW-DF2 relaxation of a slab in our DFT code (66 atoms): 29 s on 16 vCPUs (AMD EPYC).", "rev-vdW-DF2 single point on a slab in our DFT code, with a search for lower electronic states, 3 runs (66 to 75 atoms): 16 to 403 s each on 16 vCPUs (AMD EPYC).", "r²SCAN+rVV10 single point on a slab in our DFT code, with a search for lower electronic states, 2 runs (66 to 75 atoms): 117 to 365 s each on 16 vCPUs (AMD EPYC, Intel Xeon).", "optB88-vdW single point on a slab in our DFT code, with a search for lower electronic states, 2 runs (66 to 75 atoms): 36 to 137 s each on 16 vCPUs (AMD EPYC, Intel Xeon).", "RPBE single point on a slab in our DFT code, with a search for lower electronic states, 2 runs (66 to 75 atoms): 34 to 65 s each on 16 vCPUs (AMD EPYC).", "searches for saddles and their ends with a learned potential, and not DFT (75 atoms): 29 s on one shared H100.", "rev-vdW-DF2 force constants of an adsorbate by finite differences in our DFT code, 2 runs (75 atoms): 455 to 642 s each on 16 vCPUs (AMD EPYC, Intel Xeon)."]}